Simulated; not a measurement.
{"formula": "ThRu2GeSi", "space_group": "I4mm", "property": "Mössbauer parameters", "of": {"nucleus": "99Ru"}, "method": {"name": "r²SCAN", "program": "dft", "known_error": "In our tests its isomer shifts missed 11 measured ones by 0.06 mm/s on average, of a range of 1.9."}, "notes": ["The parameters are for atoms at rest. Velocities are for the γ ray of 89.4 keV. The coupling is eQVzz, for the excited level's tabulated quadrupole moment Q of +231 mb (Stone, IAEA, INDC(NDS)-0833, 2021).", "The isomer shift is against Ru metal, from the density at the nucleus by a straight line that is fitted to the measured shifts of 11 sites. Four of those are complex ions, which we calculated in salts of our own choice. We haven't compared this nucleus's calculated couplings with measured ones.", "Spin–orbit coupling is left out, which can move the gradients at and beside Th. In our tests it moved some heavy elements' by next to nothing, and Bi's in Bi₂Se₃ by over half."], "values": {"sites": {"Ru": {"isomer_shift_mm_per_s": -0.35, "quadrupole_coupling_mm_per_s": -0.14, "Vzz_1e21_V_per_m2": -1.78, "asymmetry": 0.75, "Vzz_axis": "at right angles to c"}}}, "structure": {"cell": {"a": 4.245, "c": 9.839}, "sites": [["Th", "2a", 0, 0, 0], ["Ru", "4b", 0, 0.5, 0.2437], ["Ge", "2a", 0, 0, 0.3706], ["Si", "2a", 0, 0, 0.6355]], "relaxed_in": "r²SCAN", "starting_structure": "a guess, made by putting other elements into another crystal's structure, and relaxing or resizing it with learned potentials"}, "ground_state": {"method": "r²SCAN", "program": "dft", "energy_above_hull_meV_per_atom": 0, "magnetic_order": "none"}, "notes_on_the_results": {"notes": ["By Löwdin's projections, Ru's d orbitals hold 7.49 electrons, and dxy + dx²−y² − (dxz + dyz)/2 − dz² is +0.06, with z along the axis of Vzz. These counts move charge from anions to cations, so they compare only between sites with like neighbours, and to about 0.03 electron. A positive imbalance makes Vzz more positive, but uneven p orbitals, which aren't counted, often outweigh it."]}, "run_times": {"this_property": ["r²SCAN single point with electric field gradients, 2 runs (5 atoms): 17 s (2,025 k-points) and 29 s (4,500 k-points) on 4 vCPUs (AMD EPYC).", "r²SCAN single point (5 atoms, 972 k-points): 23 s on 4 vCPUs (Intel Xeon).", "Together these used 4.6 vCPU-minutes."]}}